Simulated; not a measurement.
{"material": "amorphous SiO₂/largely crystalline HfO₂ with an oxide layer of 75% Mo and 25% Ge", "family": "dipole layers between amorphous silica and largely crystalline hafnia", "design": {"dopant": "Ge", "codopant": "Mo", "share": 75}, "added_cations_1e14_per_cm2": {"Ge": 1.81, "Mo": 5.44}, "method": "Learned potentials made this structure. NEP89 quenched the two films, and PET-MAD relaxed them, and then, with every mass set to 25 u, melted the middle of the stack at 5000 K, held it at 3200 K for 4.5 ps, cooled it to 1400 K in 9 ps and then to 100 K, and relaxed it. r²SCAN at 500 eV (PAW, Γ point, dipole correction) then relaxed it for up to 12 steps, towards 0.12 eV/Å. Atoms tagged 0 stayed where the potentials put them, and those tagged 2 moved as one body. The undoped stacks' and crystalline oxides' values were calculated beforehand in the DFT code, with the same PAW files. A threshold shift is the vacuum step of a blank, which is the same stack with a layer of HfO₂, less this stack's.", "check_against_measurements": "This method missed its check: for six elements, differences between mean shifts were 0.32 V off, where 0.25 was allowed and predicting no change gives 0.44. That supports a large change's direction, and not its size. The other quantities are unchecked. No measured shift was compared for Ge. No measured shift was compared for Mo.", "limits": "There is no silicon channel, gate metal or fixed charge, and the layer was put at the interface by hand. The potentials have no explicit long-range electrostatics. PET-MAD's energies favour large dipoles more than r²SCAN's do, so it probably exaggerates differences between layers. The slab's free faces can set its gap. The melt's height is fixed by an assumed volume for each oxide, which the added thickness mostly repeats.", "note": "This is one small glass. Its step scatters from glass to glass by 0.6 to 1.2 V, depending on the layer, so only the mean of many is a prediction. A state's shares are as the DFT code divides it among the atoms, and another division would give other shares.", "zero_of_the_shifts": "The blank only adds HfO₂ to HfO₂, which should shift nothing, yet its vacuum step lies 0.26 ± 0.05 V from that of the stack with no layer, for an unknown cause. So the zero of these shifts is unsure by about that much, and those from the blank were mostly more negative than the measured ones. This layer's mean shift is negative from the blank and positive from the stack with no layer, so the calculation doesn't show which way it moves a threshold.", "threshold_shift_of_all_cells_V": {"mean": -0.179, "standard_error": 0.084, "cells": 123, "mean_from_the_stack_with_no_layer": 0.086}, "r2SCAN": {"vacuum_step_hafnia_less_silica_eV": -0.649, "slab_gap_eV": 2.108, "highest_filled_state_shares": {"O": 0.95, "Si": 0.0, "Hf": 0.05, "Mo": 0.0, "Ge": 0.0}, "lowest_empty_state_shares": {"O": 0.36, "Si": 0.03, "Hf": 0.0, "Mo": 0.61, "Ge": 0.0}, "threshold_shift_V": -0.617, "largest_force_left_eV_per_angstrom": 0.067, "dopants": {"Ge": {"effective_coordination_number": 4.46, "oxygen_bond_angstrom": 1.797, "share_of_its_oxygens_on_Si": 0.25, "share_of_its_oxygens_on_Hf": 0.5}, "Mo": {"effective_coordination_number": 3.97, "oxygen_bond_angstrom": 1.787, "share_of_its_oxygens_on_Si": 0.32, "share_of_its_oxygens_on_Hf": 0.24}}, "Si_O_Si_bridges": 43, "oxygens_on_one_Si": 10, "O_O_bonds": 0}, "structure_from_the_learned_potentials": {"cell_angstrom": [10.5, 10.5, 30.0], "elements": "O O Si O O O O O O Si Si O Si Si Si O O O Si O O O Si O O O Si Si O O Si O O O Si O Si O O Si O O O O O Si O Si O Si Si O O Si Si Si O O O O O Si O O O O Si Si O O O O Hf O O Hf Hf O O Hf O O O Hf O O O O O O O O O Hf O O O Hf Hf O O Hf O Hf O O Hf O Hf O Hf O O O Hf O Hf Hf O O O O O Hf Hf O Hf Hf Hf Hf O O O O O O Hf O O O O Hf O O O O O O Mo Mo O Mo O Ge Mo O O O O O Mo O O O O O O O Mo O O Ge O O", "tags": "011110111000001011111011111000010110111000100010011000110110111011010101211221211111222112112222112221111222212121111222221121121111112211222222111111111111111111111111111111", "positions_angstrom": [[4.499, 5.243, 7.903], [2.173, 2.824, 9.436], [6.62, 5.057, 12.276], [7.913, 7.681, 14.26], [4.838, 6.975, 18.733], [5.368, 9.921, 7.733], [7.774, 5.479, 11.192], [9.958, 1.014, 11.823], [10.298, 6.304, 11.588], [0.792, 3.009, 8.554], [7.914, 2.068, 6.279], [8.447, 5.785, 8.413], [2.76, 0.124, 5.539], [0.438, 2.083, 5.769], [7.806, 6.358, 9.795], [2.792, 8.955, 5.126], [9.982, 3.651, 12.06], [10.116, 8.906, 12.035], [0.452, 4.95, 12.113], [1.292, 5.712, 16.111], [7.244, 9.999, 15.321], [0.823, 3.657, 5.384], [2.682, 8.433, 10.458], [5.95, 1.351, 9.734], [6.188, 6.439, 9.492], [7.998, 2.285, 10.87], [2.827, 3.671, 10.643], [3.788, 9.513, 7.927], [1.086, 4.467, 7.835], [6.609, 2.054, 5.274], [2.963, 7.455, 5.956], [3.687, 7.154, 10.506], [4.731, 3.863, 5.649], [6.382, 3.879, 9.312], [5.265, 5.089, 9.289], [4.02, 1.155, 5.121], [10.196, 7.756, 10.923], [8.788, 7.656, 10.076], [6.082, 3.545, 11.864], [8.201, 5.135, 6.956], [9.337, 1.757, 5.526], [6.716, 5.608, 6.387], [1.752, 4.714, 11.22], [8.079, 3.522, 6.983], [2.84, 0.066, 7.158], [6.01, 0.874, 8.149], [5.409, 6.174, 12.242], [5.057, 2.26, 5.807], [9.622, 5.495, 6.185], [9.559, 2.418, 11.101], [6.534, 2.727, 10.45], [3.342, 8.028, 7.434], [1.396, 0.926, 5.079], [5.08, 5.308, 6.374], [7.761, 6.201, 14.914], [0.19, 5.014, 15.098], [7.493, 1.018, 7.47], [5.913, 8.716, 10.924], [6.828, 6.277, 16.262], [1.676, 6.366, 5.973], [1.114, 8.108, 10.169], [7.123, 9.09, 13.999], [10.117, 2.75, 9.612], [4.261, 6.503, 5.576], [3.268, 9.567, 9.461], [0.846, 5.218, 13.648], [0.707, 5.04, 6.323], [9.49, 10.222, 12.692], [0.707, 1.94, 7.351], [4.13, 4.52, 10.279], [5.08, 1.998, 7.42], [5.565, 3.752, 17.375], [9.058, 4.599, 23.382], [5.625, 10.108, 21.21], [5.536, 2.101, 21.067], [3.807, 2.012, 24.488], [7.307, 2.013, 24.49], [8.834, 9.336, 17.33], [5.556, 5.961, 24.863], [1.915, 8.924, 19.438], [2.003, 10.099, 21.216], [7.399, 7.688, 19.299], [1.639, 3.018, 17.491], [9.111, 8.776, 19.551], [0.303, 8.736, 23.106], [9.06, 3.157, 24.912], [3.806, 8.735, 23.103], [3.75, 4.734, 19.296], [8.975, 10.095, 21.155], [3.811, 6.013, 22.904], [5.532, 4.817, 21.239], [9.173, 3.85, 17.534], [7.301, 8.734, 23.105], [9.051, 9.848, 23.389], [7.305, 6.015, 22.904], [9.052, 0.713, 24.862], [2.119, 4.882, 21.262], [0.376, 6.214, 20.751], [5.554, 9.851, 23.392], [7.311, 3.485, 23.096], [2.056, 3.154, 24.906], [0.22, 0.998, 20.777], [2.443, 8.062, 14.595], [5.546, 3.529, 19.576], [9.05, 4.91, 21.276], [0.307, 6.015, 22.903], [5.559, 4.601, 23.381], [5.555, 0.716, 24.869], [0.304, 7.258, 24.492], [0.255, 7.612, 19.188], [3.805, 7.259, 24.492], [4.555, 2.565, 14.869], [9.051, 8.403, 24.917], [5.517, 7.404, 21.093], [8.932, 3.649, 19.672], [2.284, 7.362, 20.64], [7.342, 6.292, 20.815], [0.305, 2.012, 24.486], [2.054, 5.959, 24.859], [3.809, 3.483, 23.094], [2.055, 0.712, 24.859], [0.303, 0.764, 22.903], [6.106, 0.976, 17.059], [7.279, 1.026, 20.769], [7.301, 7.259, 24.493], [0.345, 4.72, 19.44], [2.128, 3.542, 19.45], [2.054, 9.846, 23.387], [5.631, 8.781, 19.595], [3.894, 6.107, 20.769], [0.287, 10.122, 19.28], [7.27, 4.898, 19.388], [1.958, 2.095, 20.848], [0.256, 8.177, 15.938], [3.813, 0.764, 22.905], [2.055, 8.402, 24.915], [3.799, 0.909, 20.737], [9.244, 5.692, 15.286], [7.302, 0.765, 22.906], [0.307, 3.484, 23.092], [5.552, 8.406, 24.921], [2.059, 4.598, 23.381], [9.055, 5.961, 24.861], [5.558, 3.159, 24.907], [3.87, 2.246, 19.217], [0.124, 3.426, 15.385], [7.286, 2.403, 19.267], [9.131, 7.374, 21.062], [3.92, 1.693, 13.288], [2.358, 7.235, 16.051], [2.723, 0.65, 13.833], [5.897, 2.537, 16.162], [7.166, 5.166, 13.795], [5.485, 7.012, 17.106], [10.38, 2.659, 17.105], [10.391, 2.196, 19.05], [5.837, 8.77, 17.322], [9.466, 1.208, 16.609], [3.2, 2.661, 11.871], [7.892, 9.947, 12.839], [10.284, 9.849, 15.986], [4.096, 6.572, 16.097], [3.214, 8.952, 11.97], [9.018, 2.157, 21.132], [5.61, 8.615, 13.57], [7.192, 10.189, 19.069], [1.228, 0.029, 16.52], [3.814, 9.805, 19.373], [4.844, 7.951, 11.935], [5.192, 0.749, 12.705], [2.453, 8.267, 17.488], [7.154, 9.988, 17.121], [10.088, 10.352, 14.215], [7.335, 2.914, 15.391]]}, "structure_after_r2SCAN": {"cell_angstrom": [10.5, 10.5, 30.0], "elements": "O O Si O O O O O O Si Si O Si Si Si O O O Si O O O Si O O O Si Si O O Si O O O Si O Si O O Si O O O O O Si O Si O Si Si O O Si Si Si O O O O O Si O O O O Si Si O O O O Hf O O Hf Hf O O Hf O O O Hf O O O O O O O O O Hf O O O Hf Hf O O Hf O Hf O O Hf O Hf O Hf O O O Hf O Hf Hf O O O O O Hf Hf O Hf Hf Hf Hf O O O O O O Hf O O O O Hf O O O O O O Mo Mo O Mo O Ge Mo O O O O O Mo O O O O O O O Mo O O Ge O O", "tags": "011110111000001011111011111000010110111000100010011000110110111011010101211221211111222112112222112221111222212121111222221121121111112211222222111111111111111111111111111111", "positions_angstrom": [[4.499, 5.243, 7.903], [2.179, 2.805, 9.425], [6.617, 4.998, 12.263], [7.924, 7.502, 14.161], [4.852, 6.771, 18.664], [5.368, 9.921, 7.733], [7.773, 5.42, 11.178], [9.921, 0.994, 11.817], [10.29, 6.289, 11.669], [0.792, 3.009, 8.554], [7.914, 2.068, 6.279], [8.447, 5.785, 8.413], [2.76, 0.124, 5.539], [0.438, 2.083, 5.769], [7.811, 6.33, 9.805], [2.792, 8.955, 5.126], [9.974, 3.626, 12.049], [10.181, 8.906, 11.987], [0.457, 4.912, 12.119], [1.311, 5.613, 16.103], [7.417, 9.798, 15.331], [0.823, 3.657, 5.384], [2.712, 8.37, 10.449], [5.935, 1.334, 9.728], [6.197, 6.421, 9.496], [7.991, 2.288, 10.832], [2.818, 3.662, 10.637], [3.788, 9.513, 7.927], [1.086, 4.467, 7.835], [6.609, 2.054, 5.274], [2.963, 7.455, 5.956], [3.732, 7.113, 10.511], [4.731, 3.863, 5.649], [6.365, 3.866, 9.292], [5.257, 5.084, 9.291], [4.02, 1.155, 5.121], [10.226, 7.709, 10.931], [8.808, 7.608, 10.102], [6.051, 3.5, 11.838], [8.201, 5.135, 6.956], [9.337, 1.757, 5.526], [6.716, 5.608, 6.387], [1.722, 4.709, 11.165], [8.079, 3.522, 6.983], [2.84, 0.066, 7.158], [6.01, 0.874, 8.149], [5.441, 6.146, 12.26], [5.057, 2.26, 5.807], [9.622, 5.495, 6.185], [9.546, 2.398, 11.091], [6.52, 2.712, 10.428], [3.342, 8.028, 7.434], [1.396, 0.926, 5.079], [5.08, 5.308, 6.374], [7.792, 6.045, 14.872], [0.232, 4.88, 15.097], [7.493, 1.018, 7.47], [5.948, 8.668, 10.954], [6.855, 6.121, 16.209], [1.676, 6.366, 5.973], [1.15, 8.004, 10.16], [7.193, 8.951, 13.986], [10.119, 2.739, 9.607], [4.261, 6.503, 5.576], [3.267, 9.533, 9.458], [0.902, 5.098, 13.65], [0.707, 5.04, 6.323], [9.517, 10.18, 12.683], [0.707, 1.94, 7.351], [4.125, 4.504, 10.276], [5.08, 1.998, 7.42], [5.632, 3.561, 17.357], [9.123, 4.325, 23.356], [5.697, 9.844, 21.186], [5.596, 1.844, 21.048], [3.871, 1.738, 24.461], [7.371, 1.739, 24.463], [8.919, 9.163, 17.336], [5.62, 5.687, 24.836], [1.986, 8.668, 19.425], [2.066, 9.833, 21.192], [7.459, 7.465, 19.285], [1.694, 2.807, 17.478], [9.2, 8.508, 19.52], [0.367, 8.461, 23.08], [9.124, 2.882, 24.885], [3.871, 8.46, 23.076], [3.828, 4.488, 19.264], [9.035, 9.832, 21.114], [3.875, 5.739, 22.877], [5.595, 4.556, 21.214], [9.234, 3.674, 17.538], [7.366, 8.459, 23.078], [9.116, 9.573, 23.363], [7.369, 5.74, 22.877], [9.117, 0.439, 24.835], [2.193, 4.609, 21.231], [0.452, 5.947, 20.728], [5.619, 9.577, 23.366], [7.376, 3.21, 23.069], [2.12, 2.88, 24.879], [0.276, 0.739, 20.752], [2.461, 7.934, 14.504], [5.613, 3.274, 19.56], [9.116, 4.652, 21.252], [0.372, 5.741, 22.876], [5.624, 4.327, 23.354], [5.62, 0.442, 24.842], [0.368, 6.984, 24.466], [0.335, 7.348, 19.158], [3.87, 6.985, 24.466], [4.693, 2.44, 14.78], [9.115, 8.128, 24.89], [5.571, 7.144, 21.046], [8.993, 3.399, 19.655], [2.354, 7.095, 20.612], [7.406, 6.047, 20.793], [0.37, 1.737, 24.459], [2.119, 5.685, 24.832], [3.874, 3.209, 23.067], [2.12, 0.438, 24.832], [0.367, 0.49, 22.876], [6.18, 0.791, 16.967], [7.338, 0.775, 20.756], [7.366, 6.984, 24.467], [0.416, 4.454, 19.432], [2.217, 3.288, 19.423], [2.119, 9.572, 23.36], [5.687, 8.539, 19.564], [3.96, 5.847, 20.756], [0.367, 9.862, 19.254], [7.333, 4.657, 19.372], [2.014, 1.826, 20.801], [0.295, 8.064, 15.854], [3.877, 0.49, 22.878], [2.119, 8.128, 24.888], [3.86, 0.65, 20.715], [9.275, 5.544, 15.249], [7.367, 0.49, 22.879], [0.372, 3.21, 23.065], [5.616, 8.131, 24.894], [2.123, 4.324, 23.354], [9.12, 5.687, 24.834], [5.622, 2.884, 24.88], [3.943, 1.991, 19.194], [0.182, 3.297, 15.391], [7.351, 2.156, 19.251], [9.206, 7.112, 21.024], [3.963, 1.63, 13.218], [2.37, 7.137, 15.978], [2.778, 0.586, 13.782], [5.993, 2.377, 16.124], [7.182, 5.004, 13.772], [5.498, 6.839, 17.046], [10.429, 2.479, 17.093], [10.421, 1.923, 18.999], [5.9, 8.581, 17.279], [9.468, 1.054, 16.565], [3.179, 2.676, 11.887], [7.928, 9.844, 12.833], [10.31, 9.735, 15.958], [4.112, 6.464, 16.016], [3.234, 8.909, 11.95], [9.086, 1.902, 21.116], [5.636, 8.577, 13.609], [7.216, 9.98, 19.026], [1.252, -0.091, 16.498], [3.875, 9.56, 19.355], [4.866, 7.933, 11.976], [5.17, 0.671, 12.53], [2.476, 8.174, 17.408], [7.226, 9.8, 17.129], [10.143, 10.284, 14.188], [7.451, 2.778, 15.405]]}, "run_times": ["melt and quench of 2 cells with the learned potential PET-MAD, 64 runs (174 atoms): 3,781 to 7,024 s each on 4 vCPUs (AMD EPYC, Intel Xeon).", "r²SCAN relaxation, 128 runs (174 atoms): 132 to 1,080 s each on 16 vCPUs (AMD EPYC, Intel Xeon).", "HSE06 single point, 3 runs (174 atoms): 662 to 1,084 s each on 16 vCPUs (AMD EPYC, Intel Xeon)."]}